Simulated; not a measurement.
{"formula": "SrLaMgTaO6", "space_group": "Pc", "property": "Bader charges", "method": {"name": "r²SCAN, with Bader's analysis of the density", "program": "our DFT code", "known_error": "In our tests on over 100 crystals, our DFT code's and VASP's mean charges of an element differed by 0.01 e in the median, and by about 0.3 e at most, in perchlorates, where our DFT code's match a calculation with all the electrons."}, "notes": ["A Bader charge is not an oxidation state: in a salt it's usually smaller, and in an alloy it also counts how the atoms share the space.", "Our own script averages the atoms' charges, and gives any maximum of the density on a bond between two like atoms of a non-metal or metalloid to those atoms.", "The values leave out spin–orbit coupling.", "The remaining notes are on the crystal's structure and ground state.", "In a wide-gap oxide of Ti, V, Nb, Ta, Mo or W, the gap in r²SCAN is typically 0 to 15% below the measured edge of absorption, by our tests."], "values": {"mean_charges_e": {"Sr": 1.62, "La": 2.16, "Mg": 1.76, "Ta": 2.96, "O": -1.42}, "mean_basin_volumes_Å3": {"Sr": 15.7, "La": 17.9, "Mg": 4.5, "Ta": 8.8, "O": 13.4}}, "structure": {"cell": {"a": 5.629, "b": 5.666, "c": 9.751, "beta": 125.24}, "sites": [["Sr", "2a", 0, 0.2248, 0], ["La", "2a", 0.4856, 0.2854, 0.4982], ["Mg", "2a", 0.2448, 0.248, 0.7501], ["Ta", "2a", 0.7448, 0.247, 0.2497], ["O", "2a", 0.0004, 0.4804, 0.7882], ["O", "2a", 0.068, 0.0427, 0.2914], ["O", "2a", 0.4407, 0.4652, 0.2169], ["O", "2a", 0.5013, 0.0345, 0.7092], ["O", "2a", 0.5651, 0.2691, 0.0067], ["O", "2a", 0.9074, 0.2355, 0.4943]], "relaxed_in": "r²SCAN", "starting_structure": "a calculated one from the Materials Project"}, "ground_state": {"method": "r²SCAN", "program": "our DFT code", "energy_above_hull_meV_per_atom": 0, "magnetic_order": "none"}, "run_times": {"this_property": ["Our DFT code, r²SCAN single point with Bader charges (20 atoms, 150 k-points): 17 s on 16 vCPUs (AMD EPYC)."]}}